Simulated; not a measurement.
{"formula": "CuMgRhF6", "space_group": "P4_2nm", "property": "dielectric response", "method": {"name": "r²SCAN perturbation theory, at 0 K", "program": "dft", "known_error": "In our tests against measurements, in r²SCAN, electronic permittivities over 5, in transition metals' compounds, were typically 16% too high (12 crystals), and static ones under 20 in those compounds were 13% off (10, mostly measured at room temperature)."}, "notes": ["In our tests on crystals that have gaps under 1.5 eV and no Pb or Bi, the electronic permittivity was up to 40% off.", "Our six compounds of Cu had electronic permittivities 15 to 38% too high.", "The indices and the reflectance, at normal incidence, hold well below the gap and above the vibrations, and the polarisability is by Clausius and Mossotti's relation. A single permittivity is a mean over directions, and the single index and the reflectance follow from the mean electronic permittivity. The principal indices are listed lowest first, and the birefringence is their spread.", "Tensors have x along a and y in the plane of a and b, and a Born tensor is that of the atom at its site's listed position, with a row for each direction of the field. An element's sites are numbered in the structure's order.", "The listed frequencies are harmonic, at Γ and transverse, with each degenerate set given once. Stability away from Γ wasn't calculated.", "The static permittivity is for a cell that keeps its shape, so it leaves out any part from a piezoelectric strain.", "The remaining notes are on the crystal's structure and ground state.", "r²SCAN puts Cu's and Ag's filled d levels too high, so such a compound's gap is typically 1 to 2 eV too narrow, and can close."], "caution": "Some of these results are doubtful; see the notes after them.", "structure": {"cell": {"a": 4.743, "c": 9.465}, "sites": [["Cu", "2a", 0, 0, 0], ["Mg", "2a", 0, 0, 0.3308], ["Rh", "2a", 0, 0, 0.6656], ["F", "4c", 0.1903, 0.1903, 0.4995], ["F", "4c", 0.1988, 0.1988, 0.1718], ["F", "4c", 0.2032, 0.2032, 0.8253]], "relaxed_in": "r²SCAN", "starting_structure": "a calculated one from the Alexandria database"}, "values": {"static_permittivity": 14.2, "electronic_permittivity": 9.02, "ionic_permittivity": 5.22, "refractive_index": 3.0, "principal_refractive_indices": [2.499, 3.227, 3.227], "birefringence": 0.728, "reflectance_below_the_gap": 0.25, "electronic_polarisability_Å3_per_formula_unit": 18.5, "static_permittivity_tensor": [[16.1, 0, 0], [0, 16.1, 0], [0, 0, 10.5]], "electronic_permittivity_tensor": [[10.4, 0, 0], [0, 10.4, 0], [0, 0, 6.25]], "born_charges_e": [{"site": "Cu", "mean": 1.46, "tensor": [[1.1, 0.57, 0], [0.57, 1.1, 0], [0, 0, 2.19]]}, {"site": "Mg", "mean": 2.43, "tensor": [[2.44, -0.22, 0], [-0.22, 2.44, 0], [0, 0, 2.41]]}, {"site": "Rh", "mean": 2.39, "tensor": [[2.42, -0.89, 0], [-0.89, 2.42, 0], [0, 0, 2.35]]}, {"site": "F1", "mean": -0.49, "tensor": [[-0.07, 0.43, 0.38], [0.43, -0.07, 0.38], [-0.05, -0.05, -1.34]]}, {"site": "F2", "mean": -1.2, "tensor": [[-1.52, -0.9, 0.81], [-0.9, -1.52, 0.81], [0.23, 0.23, -0.56]]}, {"site": "F3", "mean": -1.45, "tensor": [[-1.39, -0.86, -1.04], [-0.86, -1.39, -1.04], [-0.69, -0.69, -1.57]]}], "infrared_active_frequencies_cm-1": [73, 91, 143, 164, 182, 203, 227, 235, 261, 273, 278, 312, 327, 346, 346, 375, 423, 432, 456, 462, 473, 498], "permittivity_that_each_adds": [0.56, 0.06, 0.81, 0.17, 0.62, 0.03, 0.06, 0.03, 0.11, 0.03, 0.64, 0.01, 0.01, 0.0, 0.01, 0.55, 0.3, 0.04, 0.71, 0.07, 0.3, 0.1], "other_optical_frequencies_cm-1": [58, 113, 141, 168, 193, 203, 231, 236, 240, 316, 348, 413, 424, 471, 528], "highest_polar_longitudinal_frequency_cm-1": 521}, "ground_state": {"method": "r²SCAN", "program": "dft", "energy_above_hull_meV_per_atom": 109, "magnetic_order": "none"}, "notes_on_the_results": {"notes": ["The k-mesh may be coarse for the vibrations. It wasn't refined further, since a small error in their forces would change the static permittivity by under 4%.", "The least direct gap is only 0.53 eV in r²SCAN, whose gaps are usually too narrow, so the electronic permittivity and the figures that grow with it may be too large. In our tests r²SCAN's ε∞ was 7% above measurement in GaAs, but 29% in Cu₂O, whose band edge has d states.", "Of the 5.22 that the ions add to the mean permittivity, 0.81 comes from the vibration at 143 cm⁻¹ (kinetic energy 46% Cu and 45% F), 0.71 from that at 456 cm⁻¹ (73% F and 26% Rh) and 0.64 from that at 278 cm⁻¹ (74% F and 21% Mg). The lowest vibration that adds 0.1 or more is at 73 cm⁻¹ (43% Cu, 29% Rh and 28% F), and adds 0.56. The polar vibrations' mean frequency, weighted by what each adds and taken over inverse squares, is 161 cm⁻¹.", "The lowest optical vibration's kinetic energy is 100% F, and the highest one's 74% F and 20% Rh."]}, "run_times": {"this_property": ["r²SCAN DFPT Γ-point phonons, permittivity and Born charges with their ground state (18 atoms, 192 k-points, further k-points of its own for the field's response): 6.3 min on 16 vCPUs (Intel Xeon)."]}}